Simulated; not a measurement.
{"formula": "BiCu3O4", "space_group": "Pm-3n", "property": "magnetic ground state among collinear orders", "method": {"name": "r²SCAN+U (U = 3 eV on Cu)", "program": "dft", "known_error": "It can choose the wrong order, or give one to a crystal that really has none, and on three antiferromagnets of divalent Cu in our tests, r²SCAN with a U made the strongest coupling 1.3 to 1.9 times the measured one. Its competing phases and elements may have used any of our builds. Put on one zero, their energies agreed within 0.13 meV per atom in nine of ten, but about one magnetic run in fifty ended in another state."}, "notes": ["The moments are spins alone, and a site's is that within a sphere whose radius is about 0.4 of its atom's shortest bond.", "The values with spin–orbit coupling rest on a further run, with no atom moved and the spins started along c. All the others leave it out."], "caution": "Some of these results are doubtful; see the notes after them.", "structure": {"cell": {"a": 5.711}, "sites": [["Bi", "2a", 0, 0, 0], ["Cu", "6c", 0.25, 0, 0.5], ["O", "8e", 0.25, 0.25, 0.25]], "relaxed_in": "r²SCAN+U (U = 3 eV on Cu)", "starting_structure": "a calculated one from the Alexandria database"}, "values": {"magnetic_order": "ferromagnetic", "kind_of_order_is_decided_in_this_method": false, "net_moment_μB_per_formula_unit": 2.0, "magnetisation_T": 0.25, "site_moments_μB": {"Cu": 0.43, "O": 0.2}, "spin_polarisation_at_fermi_level_percent": -100, "whole_band_gap_of_the_insulating_spin_eV": 1.77, "with_spin_orbit": {"sizes_of_spin_moments_μB": {"Cu": 0.43, "O": 0.2}, "net_spin_moment_μB_per_formula_unit": 2.0}, "without_it_on_the_same_k_points": {"sizes_of_spin_moments_μB": {"Cu": 0.43, "O": 0.2}, "net_spin_moment_μB_per_formula_unit": 2.0}, "list_of_orders": [{"order": "parallel spins", "energy_meV_per_magnetic_atom": 0}, {"order": "spins opposed in 2/3 of the Cu–Cu pairs at 2.86 Å and 2/3 at 5.34 Å", "energy_meV_per_magnetic_atom": 0.2}, {"order": "spins opposed in 1/3 of the Cu–Cu pairs at 2.86 Å and 1/3 at 5.34 Å", "energy_meV_per_magnetic_atom": 5.2}, {"order": "spins opposed in 1/3 of the Cu–Cu pairs at 2.86 Å and 2/3 at 5.34 Å", "energy_meV_per_magnetic_atom": 7.0}, {"order": "spins opposed in all of the Cu–Cu pairs at 2.86 Å and half at 5.34 Å", "energy_meV_per_magnetic_atom": 12.8}]}, "ground_state": {"method": "r²SCAN+U", "program": "dft", "energy_above_hull_meV_per_atom": 136}, "notes_on_the_results": {"notes": ["By their coarse meshes of k-points, the list's energies can be several meV off.", "The polarisation is averaged over about 0.1 eV, and is negative since it favours the minority spin.", "The magnetic order is undecided, since the lowest states are too close to rank with confidence. One of them has opposed spins and no net moment, and the values are for another.", "This is the lowest state found from 12 collinear starts. The list's distances and energies, per Cu, are from rougher runs with fewer k-points, on the structure relaxed from parallel spins. With the two compared states relaxed and with the full k-points, the best other state lies 1.2 meV per Cu higher. The list leaves out further states, from +7.4 up.", "The electrons with a U may settle in several states, and this is the lowest that a search found in this cell.", "It is a half-metal, with its gap in the majority spin.", "The crystal comes out as a metal with its U, which suits insulators: a U favours moments, and an order of charges or orbitals that would open a gap can be missed."]}}